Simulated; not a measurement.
{"formula": "CrFe2", "space_group": "P-3m1", "property": "electric field gradients and quadrupole couplings", "method": {"name": "r²SCAN", "program": "dft", "known_error": "In our tests on 74 crystals, none a known magnet or with a U, 83 quadrupole couplings lay typically 10% from the measured ones, but small ones can be far off, and in four salts with nearly degenerate d orbitals Fe's Mössbauer splittings were mostly 1.6 to 3 times too large."}, "notes": ["The gradients are for atoms at rest. Vzz is the tensor's principal value of largest size. A coupling is the size of eQVzz/h, for the isotope's tabulated quadrupole moment Q (Stone, IAEA, INDC(NDS)-0833, 2021).", "The gradients are those of the magnetic state, whose order, uneven filling of the orbitals or slight distortion can give a site a gradient or an asymmetry that the structure's symmetry forbids. Where it makes a site's atoms differ, the largest is given. An NQR line leaves out the hyperfine field of that order, which would split it.", "The remaining notes are on the crystal's structure and ground state.", "r²SCAN puts the magnetic metals Cr, Fe and Co too low in energy beside many of their compounds, so one that has been made can seem unstable, most of all where that element is among its competing phases.", "r²SCAN can give a metal moments that are too large, or that the real one lacks, and can choose the wrong order."], "caution": "Some of these results are doubtful; see the notes after them.", "structure": {"cell": {"a": 4.038, "c": 2.432}, "sites": [["Cr", "1a", 0, 0, 0], ["Fe", "2d", "1/3", "2/3", 0.3318]], "relaxed_in": "r²SCAN", "starting_structure": "a calculated one from the Alexandria database"}, "values": {"sites": {"Cr": {"Vzz_1e21_V_per_m2": -0.3, "asymmetry": 0.0, "Vzz_axis": "along c (towards a neighbouring Cr)", "isotope": "53Cr", "quadrupole_coupling_size_MHz": 1.1, "highest_NQR_line_MHz": 0.548}, "Fe": {"Vzz_1e21_V_per_m2": -1.22, "asymmetry": 0.0}}}, "ground_state": {"method": "r²SCAN", "program": "dft", "energy_above_hull_meV_per_atom": 190, "magnetic_order": "ferrimagnetic"}, "notes_on_the_results": {"notes": ["By Löwdin's projections, Cr's d orbitals hold 5.29 electrons, and dxy + dx²−y² − (dxz + dyz)/2 − dz² is −0.11, with z along the axis of Vzz. These counts move charge from anions to cations, so they compare only between sites with like neighbours, and to about 0.03 electron. A positive imbalance makes Vzz more positive, but uneven p orbitals, which aren't counted, often outweigh it.", "At Fe, a coarser mesh of k-points may change the gradient by up to a quarter, or by 0.04 × 10²¹ V/m² where it is small.", "The remaining notes are on the crystal's structure and ground state.", "Learned potentials relaxed some other structures of this formula and put them higher, and DFT didn't calculate them, so one may still be lower."]}, "run_times": {"this_property": ["r²SCAN single point with electric field gradients, 2 runs (3 atoms, spin-polarised): 35 s (11,979 k-points) and 88 s (31,500 k-points) on 16 vCPUs (AMD EPYC).", "r²SCAN single point (3 atoms, 6,561 k-points, spin-polarised): 95 s on 4 vCPUs (AMD EPYC).", "Together these used 39 vCPU-minutes."]}}